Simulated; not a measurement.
{"formula": "Ba6IrPd2", "space_group": "Pnnm", "property": "Mössbauer parameters", "of": {"nucleus": "193Ir"}, "method": {"name": "r²SCAN", "program": "dft", "known_error": "These runs use the DFT code's usual PAW data, as the ground state did."}, "notes": ["The hyperfine field rests on the calculated magnetic order, leaves out its orbital and dipolar parts, which can be as large, and isn't given as a value. It has hardly been tested at this nucleus, and may be several times off.", "Spin–orbit coupling is left out, which can move the gradients at and beside Ir. In our tests it moved some heavy elements' by next to nothing, and Bi's in Bi₂Se₃ by over half.", "The gradients are those of the magnetic state, whose order, uneven filling of the orbitals or slight distortion can give a site a gradient or an asymmetry that the structure's symmetry forbids."], "caution": "The crystal's structure or ground state is in some doubt; see the notes after the results.", "values": {"sites": {"Ir": {"isomer_shift_mm_per_s": 3.12, "quadrupole_splitting_mm_per_s": 0.71, "Vzz_1e21_V_per_m2": 4.58, "asymmetry": 0.24, "Vzz_axis": "at 48° to its shortest bond (to Ba)", "contact_hyperfine_field_T": null}}}, "structure": {"cell": {"a": 7.551, "b": 7.899, "c": 13.333}, "sites": [["Ba", "4g", 0.2151, 0.322, 0], ["Ba", "8h", 0.2326, 0.8366, 0.1616], ["Ir", "2a", 0, 0, 0], ["Pd", "4f", 0, 0.5, 0.1798]], "relaxed_in": "r²SCAN", "starting_structure": "a calculated one from the Alexandria database"}, "ground_state": {"method": "r²SCAN", "program": "dft", "energy_above_hull_meV_per_atom": 17, "magnetic_order": "ferromagnetic", "kind_of_order_is_decided_in_this_method": false}, "notes_on_the_results": {"notes": ["The parameters are for atoms at rest. Velocities are for the γ ray of 73 keV. The splitting has the sign of eQVzz, for the ground level's tabulated quadrupole moment Q of +751 mb (Stone, IAEA, INDC(NDS)-0833, 2021).", "At Ir the calculation gives a contact hyperfine field of +16.3 T, counted as positive along the crystal's net spin moment.", "By Löwdin's projections in the DFT code, Ir's d orbitals hold 8.36 electrons, and dxy + dx²−y² − (dxz + dyz)/2 − dz² is 0.00, with z along the axis of Vzz. These counts move charge from anions to cations, so they compare only between sites with like neighbours, and to about 0.03 electron. A positive imbalance makes Vzz more positive, but uneven p orbitals, which aren't counted, often outweigh it.", "The isomer shift is against Ir metal, from the density at the nucleus by a straight line that is fitted to the measured shifts of 7 sites. So few sites make the known error itself unsure, and five of them are complex ions, which we calculated in salts of our own choice.", "The remaining notes are on the crystal's structure and ground state.", "The magnetic order is undecided, since a rougher run with opposed spins, which are slight within the atomic spheres, ended near or below parallel spins and wasn't followed up. DFT often gives a metal weak moments that the real one lacks, so this one's may not be real."]}, "run_times": {"this_property": ["r²SCAN single point with electric field gradients (18 atoms, 252 k-points, spin-polarised): 6.0 min on 16 vCPUs (Intel Xeon).", "r²SCAN single point with electric field gradients on a coarser k-mesh as a check (18 atoms, 120 k-points, spin-polarised): 1.9 min on 16 vCPUs (Intel Xeon).", "r²SCAN single point (18 atoms, 120 k-points, spin-polarised): 2.6 min on 16 vCPUs (AMD EPYC).", "Together these used 2.8 vCPU-hours."]}}